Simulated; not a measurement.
{"formula": "Rb2Ga2Sb2O7", "space_group": "P-3m1", "property": "electric field gradients and quadrupole couplings", "method": {"name": "r²SCAN", "program": "dft", "known_error": "In our tests on 74 crystals, 83 quadrupole couplings of various elements lay typically 10% from the measured ones, and within 25% four times in five, though small ones can be far off."}, "notes": ["The gradients are for atoms at rest. Vzz is the tensor's principal value of largest size. A coupling is the size of eQVzz/h, for the isotope's tabulated quadrupole moment Q (Stone, IAEA, INDC(NDS)-0833, 2021). A site's number counts its element's sites in the structure's order.", "Spin–orbit coupling is left out, which can move the gradients at and beside Sb. In our tests it moved some heavy elements' by next to nothing, and Bi's in Bi₂Se₃ by over half.", "The remaining notes are on the crystal's structure and ground state.", "The gap in r²SCAN is typically 20 to 30% too narrow, by our tests."], "structure": {"cell": {"a": 5.776, "c": 8.576}, "sites": [["Rb", "2d", "1/3", "2/3", 0.4073], ["Ga", "2c", 0, 0, 0.2081], ["Sb", "2d", "1/3", "2/3", 0.8403], ["O", "1a", 0, 0, 0], ["O", "6i", 0.1718, 0.8282, 0.7121]], "relaxed_in": "r²SCAN", "starting_structure": "a calculated one, made by putting other elements into a structure from the Materials Project or the Crystallography Open Database and relaxing it with the learned potential PET-OMat"}, "values": {"sites": {"Rb": {"Vzz_1e21_V_per_m2": 2.3, "asymmetry": 0.0, "isotope": "87Rb", "quadrupole_coupling_size_MHz": 7.41, "highest_NQR_line_MHz": 3.71}, "Ga": {"Vzz_1e21_V_per_m2": -1.46, "asymmetry": 0.0, "isotope": "69Ga", "quadrupole_coupling_size_MHz": 6.04, "highest_NQR_line_MHz": 3.02}, "Sb": {"Vzz_1e21_V_per_m2": -33.4, "asymmetry": 0.0, "Vzz_axis": "along c", "isotope": "121Sb", "quadrupole_coupling_size_MHz": 438, "highest_NQR_line_MHz": 131}, "O1": {"Vzz_1e21_V_per_m2": 10.4, "asymmetry": 0.0, "isotope": "17O", "quadrupole_coupling_size_MHz": 6.44, "highest_NQR_line_MHz": 1.93}, "O2": {"Vzz_1e21_V_per_m2": 8.09, "asymmetry": 0.57, "isotope": "17O", "quadrupole_coupling_size_MHz": 5.01, "highest_NQR_line_MHz": 1.42}}}, "ground_state": {"method": "r²SCAN", "program": "dft", "energy_above_hull_meV_per_atom": 0, "magnetic_order": "none"}, "notes_on_the_results": {"notes": ["By Löwdin's projections, Sb's p orbital along the axis of Vzz holds 0.92 electrons, and the two across it 0.54 each on average. These counts move charge from anions to cations, so they compare only between sites with like neighbours, and to about 0.03 electron. In our tests such counts followed large changes of a gradient, but not always those of about 10%."]}, "run_times": {"this_property": ["r²SCAN single point with electric field gradients (13 atoms, 240 k-points): 12 s on 4 vCPUs (Intel Xeon).", "r²SCAN single point (13 atoms, 240 k-points): 16 s on 4 vCPUs (Intel Xeon).", "Together these used 1.9 vCPU-minutes."]}}